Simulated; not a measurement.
{"formula": "MoS2", "space_group": "P6_3/mmc", "property": "point defect", "of": {"defect": "Er on Mo's site"}, "method": {"name": "r²SCAN+rVV10 supercell at one k-point, searched from several starting structures in PBEsol, corrected for its size, and set against HSE06's band edges, with the energies of the states that are stable or nearly so from a larger supercell of 114 atoms, with the 4f electrons of Er held in the core, as many as Er³⁺ has", "program": "VASP 6.6.1, with our DFT code for the band edges and the permittivity, and pydefect 0.10.1 for the correction", "known_error": "This sort of defect wasn't checked systematically, but donors' levels deeper than 0.1 eV were 0.4 eV from measured ones on average, and anion vacancies' 0.6 eV; any level at which the 4f shell of Er gains or loses an electron is missing, and so is any charge that needs one; formation energies were 0.5 eV off for Schottky and Frenkel pairs, nearly all in halides, and a like calculation of neutral oxygen vacancies was 0.8 eV off; those tests had no larger supercell."}, "notes": ["Charges from +1 to −1 were calculated, in a supercell of 54 atoms whose images lie 9.5 Å apart. There, at one mean-value k-point, away from Γ, VASP relaxed 13 defect structures with PBEsol, and then, with r²SCAN+rVV10, the best at each charge that the defect held. A relaxation stops, often at its first step in the second functional, once it is predicted to gain under 4 meV more in the first or 8 meV in the second, and that gain is counted. One that runs out of steps may have up to 50 meV left. The size correction (after Kumagai and Oba) uses a static permittivity of 5.8 to 14.8 by axis."], "caution": "Some of these results are doubtful; see the notes after them.", "structure": {"cell": {"a": 3.173, "c": 12.435}, "sites": [["Mo", "2c", "1/3", "2/3", 0.25], ["S", "4f", "1/3", "2/3", 0.6249]], "relaxed_in": "r²SCAN+rVV10", "starting_structure": "a measured one from the Crystallography Open Database"}, "values": {"host_band_gap_eV": 1.47, "stable_charges": [0, -1], "further_charges_may_be_stable": true, "transition_levels": [{"charges": "0/-1", "above_valence_band_eV": 0.15, "below_conduction_band_eV": 1.32}], "formation_energy_with_fermi_level_at_valence_band_top_eV": {"+1": 4.4, "0": 3.74, "-1": 3.89}, "formation_energy_with_fermi_level_in_mid_gap_eV": null, "growth_for_these_energies": {"favours_the_defect": "most", "chemical_potentials_from_elements_at_0_K_eV": {"Er": -6.0, "Mo": -2.9}, "in_equilibrium_with": ["solid ErS₂ from the Materials Project"]}, "unpaired_electrons_outside_4f_shells": {"0": 1, "-1": null}, "capture_of_a_carrier": {"charge_before": 0, "captures": "electron", "zero_phonon_line_eV": 1.32, "relaxation_energy_eV": 0.01, "mean_phonon_energy_meV": null, "huang_rhys_factor": null, "classical_barrier_to_nonradiative_capture_eV": null, "emission_peak_if_radiative_eV": 1.31, "emission_width_at_300_K_eV": 0.06}}, "ground_state": {"method": "r²SCAN+rVV10", "program": "our DFT code", "energy_above_hull_meV_per_atom": 0, "magnetic_order": "none"}, "notes_on_the_results": {"notes": ["Aligned by the mean electrostatic potential, HSE06's valence-band top lies 0.28 eV below r²SCAN+rVV10's, and its conduction-band bottom 0.18 eV above r²SCAN+rVV10's, whose gap is 1.02 eV with the supercell's settings. Unless it is said below, a deep level stays put while those edges move, so its depth changes by that edge's shift.", "With r²SCAN+rVV10, VASP also relaxed the states that are stable or nearly so in a larger supercell, of 114 atoms whose images lie 13.8 Å apart, and corrected them likewise. That changed their energies by −0.32 eV at 0 and −0.39 eV at −1. The results include those changes, while the structures, the relaxation that follows a capture and any other state's energy are the first cell's. Counting from the valence-band top, the first cell alone gave (0/−1) at 0.22 eV. A still larger cell might move the formation energy by up to as much again, either way.", "At a charge of −1, it has 6 S at 2.57 Å, where Mo had 6 S at 2.40 Å. At a charge of 0, with one unpaired electron and 82% of the atoms' spin on six Mo, it has 6 S at 2.57 Å, where Mo had 6 S at 2.40 Å.", "At a charge of 0 the defect can capture an electron from the conduction-band bottom, which frees 1.32 eV. The atoms then move, by 0.4 amu^½ Å in mass-weighted distance, and give 0.01 eV to phonons, so the emission peaks at 1.31 eV. They relax too little within the cell for the phonons' energy to be told from noise, but by a classical estimate the band is 0.06 eV wide at half its height at 300 K. As it came, that energy is 39 meV, for a Huang–Rhys factor of 0.4, which is only for information. The two states' parabolas cross 30.4 eV up, which is the classical barrier to capture without light. Any error in HSE06's gap passes into these energies. This isn't the light of a transition within Er's own d or f shells, which wasn't calculated. With so little relaxation the barrier can't be told from noise either. In our tests in GaN, this method's emission peaks were 0.15 to 0.9 eV too low.", "The spin isn't settled, since in the first supercell, with two unpaired electrons the charge of −1 lies only about 0.11 eV higher than with none. The 4f electrons of Er are held in the core, so any band edge, level or trapping that they would bring is left out.", "These numbers aren't settled, and are only for information. In mid-gap the formation energy came out at 3.15 eV.", "At a charge of +1, where it isn't stable, the last carriers may be the band's own, which only so small a cell holds near the defect. No charge more negative than −1 was calculated, though it may reach one, so a level may be missing, and the formation energy too high. This Er has three valence electrons fewer than the Mo that it replaces, so the defect could take electrons as far as a charge of −3, and may well have further acceptor levels. Each charge's spin was chosen at a k-point that splits degenerate levels, and in PBEsol unless another came close there, so a higher one may be the true one. Only the nearest neighbours are listed, so longer bonds may be left out.", "The functionals r²SCAN+rVV10 and HSE06 agree that this defect can turn negative (an acceptor level), and that it is stable at a charge of 0 and −1. A level counts here however deep it is, and needn't dope the crystal. Further charges may be stable in each. The one level that can be compared is (0/−1): r²SCAN+rVV10 and HSE06 put it 10% and 6% of the way up their gaps, and differ by 4% of the gap. These results aren't independent: the hybrid starts from r²SCAN+rVV10's structures and spins and tries no other charge, and r²SCAN+rVV10 takes HSE06's band edges. The defect wasn't calculated in DD-RSH-CAM.", "Across a series of dopants on Mo's site in this crystal, r²SCAN+rVV10, HSE06 and DD-RSH-CAM agree on the trend of the levels that all three give as values. Among 20 dopants, 224 pairs of those levels have the same charges and lie at least 5% of the gap apart in some functional, and all three put 224 of these pairs in the same order. That leaves out any level that one of them doesn't settle, on which they may agree less. On whether a dopant can turn positive, negative, both or neither anywhere in the gap, they agree for 19 of the 20 whose stable charges all three give.", "The remaining notes are on the crystal's structure and ground state.", "At its size, the gap in r²SCAN+rVV10 is typically 20 to 40% too narrow, by our tests, and can be under half the real one."]}, "run_times": {"this_property": ["Our DFT code, r²SCAN single point, 2 runs (6 atoms): 4 s (98 k-points) and 9 s (432 k-points) on 4 vCPUs (Intel Xeon).", "Our DFT code, r²SCAN single point with band energies, 4 runs (6 atoms): from 7 s (98 k-points, bands at 8 k-points) to 11 s (98 k-points, bands at 79 k-points) on 4 vCPUs (Intel Xeon), summing to 34 s.", "Our DFT code, HSE06 single point with band energies (6 atoms, 243 k-points, bands at 4 k-points): 47 s on 16 vCPUs (Intel Xeon).", "Our DFT code, r²SCAN DFPT Γ-point phonons, permittivity and Born charges with their ground state (6 atoms, 243 k-points, further k-points of its own for the field's response): 12 s on 16 vCPUs (Intel Xeon).", "pydefect, finite-size charge corrections, 17 runs: 2 to 3 s each on 4 vCPUs (Intel Xeon), summing to 35 s.", "Its runs, timed or not, include those on the perfect crystal, and any on an element, but not those behind its hull of competing phases."]}}